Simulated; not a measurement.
{"material": "amorphous Sn₀.₆Si₀.₄O₂ on 4H-SiC", "family": "amorphous insulators on GaN and silicon carbide", "design": {"channel": "4H-SiC", "host": "Sn", "guest": "Si", "share": 0.4, "nitrogen": 0}, "what": "one cell of amorphous Sn₀.₆Si₀.₄O₂", "formula": "Sn22O74Si15", "method": "Quenched from the melt with the learned potential PET-MAD, which also gave the vibrations, and relaxed with its cell in r²SCAN (our DFT code). The gap with vibrations is from one snapshot, so its difference from the gap at rest is noisy. A gap is at Γ. It passes over one filled level for every 20 anions, and up to as many empty ones that are spread over fewer than ten atoms. The optical permittivity is from r²SCAN in VASP.", "check_against_measurements": {"summary": "Barriers for holes were compared with 18 photoemission values from three groups, mostly of simple oxides on GaN. A change of insulator within one group's values was 0.63 eV off, against 1.03 eV for predicting no change, but among the metal oxides alone it was hardly better than predicting no change. Barriers for electrons failed the same check (1.6 eV off, no better than no change), and oxynitrides, the interface's own dipole and the other properties are unchecked.", "properties": {"barrier for holes": {"bar": "missed, with an error in a change of 0.63 eV, where 0.5 was allowed and predicting no change gives 1.03", "least_change_taken_as_resolved": "0.65 eV"}}, "failed": {"barrier for electrons": "an error in a change of 1.63 eV, against a bar of 0.50 and 1.60 for predicting no change"}}, "known_limit": "Against 12 measured cases on GaN and SiC, ten of this method's conduction edges were within about 0.8 eV, as often high as low. MgO's was about 3 eV too low, and that of an oxide of Al and Ti 1.5 eV too high. So a change in the barrier for electrons between insulators was no better than predicting none.", "caveats": ["By our own rule, a cell is partly crystallised if its cations' strongest Bragg peak is over half a perfect crystal's. Glassy ones have 0.15 to 0.4 of it, and some lie between.", "The hybrid's gaps of these glasses can miss those of real films by about 2 eV either way. Silica's is 9.9 eV against a measured 8.9 (Afanas'ev and Stesmans, 2000), and MgO's barriers on GaN are 2.3 eV for holes and 0.1 for electrons, against a measured 1.2 and 2.8 (Supardan and colleagues, 2019)."], "quench_ps": 15.0, "partly_crystallised": false, "density_g_cm3": 4.142, "optical_permittivity_zz": 2.862, "gap_ev": {"r2scan": 2.16, "hse06": 3.243, "dielectric_dependent_pbe0": 4.977, "dielectric_dependent_pbe0_with_vibrations": 4.627}, "cations": {"Si": {"anions_around": 4.0, "median_bond_angstrom": 1.624}, "Sn": {"anions_around": 5.273, "median_bond_angstrom": 2.026}}, "largest_force_left_ev_angstrom": 0.039, "structure_from_learned_potential": {"lattice_angstrom": [[11.945, 0.0, 0.0], [0.0, 11.945, 0.0], [0.0, 0.0, 11.945]], "sites_fractional": [["O", 0.4216, 0.8479, 0.8733], ["Si", 0.0738, 0.9764, 0.5661], ["O", 0.0608, 0.3898, 0.161], ["O", 0.3314, 0.8095, 0.365], ["Si", 0.9484, 0.5777, 0.6275], ["O", 0.7157, 0.6446, 0.7586], ["Si", 0.6343, 0.2367, 0.3208], ["O", 0.9686, 0.1316, 0.1101], ["O", 0.4877, 0.9065, 0.2394], ["Sn", 0.036, 0.2691, 0.0526], ["O", 0.0309, 0.3093, 0.6473], ["O", 0.7692, 0.2609, 0.3281], ["O", 0.7229, 0.9081, 0.1983], ["Sn", 0.9198, 0.4039, 0.8451], ["O", 0.5995, 0.497, 0.9199], ["O", 0.5357, 0.2534, 0.6891], ["O", 0.9024, 0.4274, 0.3833], ["Sn", 0.7236, 0.6131, 0.9207], ["Si", 0.3902, 0.9231, 0.3257], ["O", 0.2315, 0.6634, 0.5208], ["O", 0.6042, 0.4828, 0.6502], ["Si", 0.5363, 0.9152, 0.8847], ["Si", 0.8531, 0.307, 0.4212], ["O", 0.2035, 0.9785, 0.8613], ["Sn", 0.5138, 0.1799, 0.9708], ["O", 0.0299, 0.5269, 0.5327], ["O", 0.2885, 0.9975, 0.2549], ["O", 0.2175, 0.249, 0.546], ["Si", 0.9716, 0.9977, 0.1], ["Sn", 0.7755, 0.1748, 0.9219], ["O", 0.4879, 0.0442, 0.8627], ["O", 0.1259, 0.0463, 0.4558], ["O", 0.359, 0.0569, 0.6442], ["O", 0.5989, 0.9106, 0.006], ["O", 0.2624, 0.5782, 0.245], ["Sn", 0.6357, 0.1922, 0.5797], ["O", 0.6129, 0.8663, 0.7858], ["Sn", 0.1268, 0.9832, 0.3017], ["O", 0.0175, 0.0655, 0.6487], ["Sn", 0.2965, 0.1593, 0.165], ["O", 0.7955, 0.2969, 0.547], ["Sn", 0.2225, 0.6854, 0.3586], ["Sn", 0.2757, 0.776, 0.6308], ["O", 0.9553, 0.7137, 0.617], ["O", 0.414, 0.42, 0.8465], ["O", 0.8202, 0.5438, 0.5908], ["O", 0.7551, 0.0381, 0.8347], ["Sn", 0.9721, 0.6879, 0.9745], ["Sn", 0.7124, 0.9586, 0.6962], ["O", 0.5826, 0.3355, 0.2453], ["O", 0.1525, 0.1584, 0.2705], ["O", 0.8738, 0.2986, 0.9901], ["O", 0.1687, 0.9002, 0.6214], ["Sn", 0.1239, 0.2398, 0.4143], ["O", 0.3972, 0.6504, 0.9632], ["O", 0.8602, 0.7497, 0.4131], ["O", 0.5733, 0.0219, 0.5975], ["O", 0.6081, 0.1133, 0.2817], ["O", 0.9589, 0.2178, 0.4433], ["O", 0.364, 0.2103, 0.8917], ["O", 0.0758, 0.3561, 0.9105], ["O", 0.6667, 0.6849, 0.0557], ["O", 0.7727, 0.0957, 0.608], ["Si", 0.4426, 0.9786, 0.5721], ["O", 0.0508, 0.8124, 0.8957], ["O", 0.0979, 0.9576, 0.0577], ["Si", 0.4667, 0.3621, 0.1831], ["Sn", 0.3142, 0.0807, 0.7986], ["Sn", 0.755, 0.8281, 0.0603], ["O", 0.2474, 0.806, 0.9894], ["O", 0.7629, 0.4324, 0.7782], ["O", 0.7798, 0.8495, 0.5966], ["O", 0.5781, 0.2511, 0.4431], ["O", 0.8809, 0.5402, 0.9525], ["O", 0.4768, 0.3232, 0.051], ["Si", 0.8894, 0.802, 0.5367], ["Sn", 0.9124, 0.1931, 0.6344], ["Sn", 0.1704, 0.507, 0.1298], ["Sn", 0.5951, 0.0047, 0.1607], ["O", 0.6602, 0.1271, 0.0461], ["O", 0.4379, 0.0935, 0.0986], ["O", 0.4535, 0.4949, 0.1617], ["O", 0.4187, 0.9958, 0.4383], ["O", 0.2764, 0.7151, 0.7817], ["O", 0.9768, 0.9513, 0.2339], ["O", 0.0431, 0.6038, 0.3275], ["O", 0.1132, 0.8113, 0.3172], ["O", 0.3599, 0.2945, 0.2378], ["O", 0.2737, 0.4463, 0.0114], ["Sn", 0.957, 0.7543, 0.2832], ["Si", 0.0228, 0.4889, 0.4043], ["Si", 0.1491, 0.8894, 0.9477], ["Sn", 0.5698, 0.387, 0.7833], ["O", 0.9005, 0.739, 0.1323], ["O", 0.8704, 0.9548, 0.0271], ["O", 0.1232, 0.4016, 0.3795], ["O", 0.9796, 0.5321, 0.7502], ["O", 0.195, 0.1996, 0.7646], ["O", 0.1974, 0.2108, 0.0416], ["Si", 0.1649, 0.2918, 0.6644], ["Si", 0.725, 0.5316, 0.6861], ["O", 0.0988, 0.6336, 0.0603], ["O", 0.8754, 0.2395, 0.7906], ["Si", 0.335, 0.749, 0.9015], ["O", 0.4217, 0.8483, 0.6051], ["Sn", 0.446, 0.5002, 0.995], ["Sn", 0.2541, 0.3442, 0.8745], ["O", 0.2195, 0.4021, 0.7207], ["O", 0.9781, 0.9012, 0.5062], ["O", 0.6337, 0.2638, 0.8849], ["O", 0.8275, 0.7555, 0.9216]]}, "structure_after_r2scan": {"lattice_angstrom": [[11.627, 0.065, -0.114], [0.065, 12.063, 0.092], [-0.114, 0.092, 12.056]], "sites_fractional": [["O", 0.4229, 0.8481, 0.8653], ["Si", 0.0746, 0.9755, 0.5657], ["O", 0.0718, 0.3864, 0.1557], ["O", 0.3218, 0.8151, 0.3689], ["Si", 0.9475, 0.5775, 0.6254], ["O", 0.7101, 0.6447, 0.7584], ["Si", 0.6271, 0.2345, 0.3262], ["O", 0.9493, 0.1272, 0.0359], ["O", 0.4882, 0.9076, 0.2491], ["Sn", 0.0385, 0.2729, 0.0447], ["O", 0.0374, 0.3065, 0.6305], ["O", 0.7646, 0.2565, 0.3349], ["O", 0.7225, 0.8976, 0.2061], ["Sn", 0.92, 0.4094, 0.8457], ["O", 0.6082, 0.4908, 0.9235], ["O", 0.5397, 0.254, 0.6914], ["O", 0.896, 0.425, 0.3865], ["Sn", 0.7208, 0.6164, 0.9194], ["Si", 0.388, 0.9251, 0.3323], ["O", 0.2267, 0.666, 0.5182], ["O", 0.5924, 0.4871, 0.6528], ["Si", 0.5368, 0.9166, 0.8899], ["Si", 0.852, 0.3036, 0.4256], ["O", 0.2022, 0.9822, 0.8622], ["Sn", 0.5197, 0.1804, 0.9757], ["O", 0.0282, 0.5242, 0.533], ["O", 0.2846, 0.9991, 0.2576], ["O", 0.232, 0.2503, 0.5387], ["Si", 0.9691, 0.9987, 0.0844], ["Sn", 0.7935, 0.1738, 0.9333], ["O", 0.4883, 0.0452, 0.8683], ["O", 0.1273, 0.0434, 0.4565], ["O", 0.3571, 0.0511, 0.6497], ["O", 0.5927, 0.9088, 0.0148], ["O", 0.2591, 0.5848, 0.2498], ["Sn", 0.6361, 0.1891, 0.5831], ["O", 0.6257, 0.8722, 0.801], ["Sn", 0.118, 0.989, 0.3033], ["O", 0.0219, 0.063, 0.6495], ["Sn", 0.295, 0.1549, 0.1683], ["O", 0.7958, 0.2942, 0.5505], ["Sn", 0.2134, 0.6916, 0.358], ["Sn", 0.279, 0.7725, 0.6284], ["O", 0.9603, 0.7117, 0.615], ["O", 0.4197, 0.4192, 0.8442], ["O", 0.8134, 0.5508, 0.5899], ["O", 0.7769, 0.0464, 0.8355], ["Sn", 0.9735, 0.6911, 0.976], ["Sn", 0.7213, 0.963, 0.7073], ["O", 0.5757, 0.3396, 0.2573], ["O", 0.1488, 0.1631, 0.2717], ["O", 0.8734, 0.3188, 0.9904], ["O", 0.1698, 0.8962, 0.6227], ["Sn", 0.1267, 0.2427, 0.4129], ["O", 0.4076, 0.6493, 0.9552], ["O", 0.8457, 0.7531, 0.4222], ["O", 0.5755, 0.0213, 0.606], ["O", 0.6019, 0.1158, 0.2794], ["O", 0.9607, 0.2156, 0.4396], ["O", 0.363, 0.2117, 0.8966], ["O", 0.0832, 0.357, 0.9045], ["O", 0.6576, 0.6802, 0.0537], ["O", 0.7781, 0.0948, 0.6126], ["Si", 0.4428, 0.9763, 0.5774], ["O", 0.0488, 0.8136, 0.894], ["O", 0.0983, 0.9524, 0.0547], ["Si", 0.4629, 0.3623, 0.1827], ["Sn", 0.3159, 0.0825, 0.8015], ["Sn", 0.7479, 0.82, 0.067], ["O", 0.2521, 0.8042, 0.9846], ["O", 0.7609, 0.4319, 0.7704], ["O", 0.7817, 0.8506, 0.6105], ["O", 0.5686, 0.2398, 0.4465], ["O", 0.8838, 0.5459, 0.9463], ["O", 0.4869, 0.3234, 0.0548], ["Si", 0.8874, 0.8041, 0.5426], ["Sn", 0.9175, 0.1928, 0.6438], ["Sn", 0.182, 0.5054, 0.1288], ["Sn", 0.5961, 0.0028, 0.1659], ["O", 0.6691, 0.1208, 0.0499], ["O", 0.4392, 0.0932, 0.1001], ["O", 0.4421, 0.4931, 0.1574], ["O", 0.4168, 0.9952, 0.4443], ["O", 0.2753, 0.7132, 0.7791], ["O", 0.9728, 0.9962, 0.2209], ["O", 0.033, 0.6028, 0.3317], ["O", 0.0943, 0.8166, 0.3122], ["O", 0.3523, 0.2949, 0.2307], ["O", 0.276, 0.4463, 0.0032], ["Sn", 0.9388, 0.7426, 0.2925], ["Si", 0.0186, 0.4865, 0.4069], ["Si", 0.1502, 0.8895, 0.9448], ["Sn", 0.5788, 0.3835, 0.7849], ["O", 0.897, 0.7308, 0.1382], ["O", 0.8645, 0.9377, 0.0305], ["O", 0.1227, 0.4035, 0.3783], ["O", 0.9818, 0.5285, 0.746], ["O", 0.1999, 0.2027, 0.7567], ["O", 0.19, 0.1926, 0.0445], ["Si", 0.1748, 0.2923, 0.6534], ["Si", 0.7171, 0.536, 0.6834], ["O", 0.1045, 0.6298, 0.0566], ["O", 0.8879, 0.2445, 0.7965], ["Si", 0.3383, 0.7477, 0.8961], ["O", 0.4274, 0.8455, 0.6069], ["Sn", 0.4507, 0.4978, 0.9915], ["Sn", 0.2586, 0.3492, 0.8633], ["O", 0.2269, 0.4027, 0.7086], ["O", 0.9748, 0.9022, 0.5069], ["O", 0.6419, 0.2593, 0.8883], ["O", 0.8223, 0.7562, 0.9256]]}, "run_times": ["r²SCAN and HSE06 on the channel's crystal in our DFT code (8 atoms): 8 s on 16 vCPUs (Intel Xeon).", "melt, quench and vibrations of the glass with PET-MAD, 6 runs (111 atoms): 2,092 to 2,720 s each on 4 vCPUs (AMD EPYC).", "r²SCAN relaxation of the glass in our DFT code, 6 runs (111 atoms): 182 to 500 s each on 16 vCPUs (AMD EPYC, Intel Xeon).", "levels of the glass in our DFT code, once with HSE06 and twice with dielectric-dependent PBE0, 6 runs (111 atoms): 338 to 710 s each on 16 vCPUs (AMD EPYC, Intel Xeon).", "melt and quench of the insulator on the channel with PET-MAD, 10 runs (285 atoms): 977 to 1,738 s each on 16 vCPUs (AMD EPYC, Intel Xeon).", "r²SCAN relaxation of the stack in our DFT code, 10 runs (381 atoms): 234 to 699 s each on 16 vCPUs (Intel Xeon)."]}